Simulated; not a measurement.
{"formula": "AlC3NS2Cl5", "space_group": "P-1", "property": "refractive index and optical absorption", "method": {"name": "r²SCAN+rVV10 by independent particles, moved to HSE06's gap, without excitons, local fields, phonons or spin–orbit coupling", "program": "dft", "known_error": "In our tests on three crystals of molecules or rare-gas atoms the refractive index was 6 to 9% too high, partly because their relaxed cells are denser than the measured ones."}, "notes": ["Local fields, which are strong in a molecule or a molecular ion, would lower the index most along its bonds, and can halve the birefringence.", "The onsets rest on HSE06's gap, which is too narrow in such crystals, and leave out excitons, which lower a real edge and so take back much of that error, or reverse it. In our two tests, that gap lay 0.3 and 0.4 eV above the measured edge of absorption.", "Coordinates of k are in the reciprocal axes of the conventional cell."], "caution": "Some of these results are doubtful; see the notes after them.", "values": {"refractive_index_at_long_wavelengths": 2.08, "electronic_permittivity": 4.33, "refractive_index_at_589_nm": 2.12, "refractive_index_at_589_nm_by_polarisation": {"at 46° from b": 1.54, "at 45° from b": 1.88, "at 47° from c": 2.74}, "birefringence_at_long_wavelengths": 0.6, "birefringence_at_589_nm": 1.207, "abbe_number": null, "onset_of_direct_absorption_at_1_per_μm_eV": 1.41, "onset_above_band_gap_eV": 0.0, "onset_of_direct_absorption_at_10_per_μm_eV": 1.48, "direct_absorption_at_589_nm_per_μm": 0, "efficiency_of_an_ideal_solar_cell_0.5_μm_thick_by_direct_absorption_percent": 25.9}, "structure": {"cell": {"a": 6.973, "b": 7.133, "c": 11.359, "alpha": 105.89, "beta": 101.88, "gamma": 98.92}, "sites": [["Al", "2i", 0.2002, 0.2049, 0.3096], ["C", "2i", 0.3285, 0.4844, 0.9056], ["C", "2i", 0.3445, 0.6026, 0.0307], ["C", "2i", 0.4845, 0.3828, 0.8768], ["N", "2i", 0.1719, 0.4638, 0.8086], ["S", "2i", 0.1781, 0.3329, 0.6747], ["S", "2i", 0.4435, 0.2482, 0.7203], ["Cl", "2i", 0.0863, 0.9381, 0.8226], ["Cl", "2i", 0.1641, 0.7244, 0.0667], ["Cl", "2i", 0.2143, 0.5046, 0.4224], ["Cl", "2i", 0.2424, 0.0258, 0.4356], ["Cl", "2i", 0.4384, 0.2074, 0.2172]], "relaxed_in": "r²SCAN+rVV10", "starting_structure": "a measured one from the Crystallography Open Database"}, "ground_state": {"method": "r²SCAN+rVV10", "program": "dft", "energy_above_hull_meV_per_atom": 92, "magnetic_order": "none"}, "notes_on_the_results": {"notes": ["Every transition is moved up by 0.50 eV, which makes the least direct gap 1.41 eV, as in HSE06. That is also its band gap.", "The transition across r²SCAN+rVV10's least direct gap, at the zone-boundary point k = (0.5, −0.5, 0), is weak: its Kane energy 2|p|²/m is 0.30 eV, as a mean over polarisations. No transition at that point up to 3.0 eV higher has a mean Kane energy of 1 eV. But absorption is strong just above that gap, so the transition across the least direct gap doesn't describe the edge.", "Some polarisation reaches 1 per μm at 1.41 eV, but from 1.89 to 2.17 eV none does, and only at 2.24 eV do they all. The first polarisation lies at 38° from a and the last at 17° from b, 53° apart. In between, the strongest absorption falls back to 0.00 per μm, at 2.01 eV.", "Up to 8 eV, the mean ε₂, smoothed by 0.1 eV, has 6 peaks, of which the lowest in energy and the most prominent are 3.2 at 1.6 eV, 2.4 at 2.8 eV, 2.5 at 4.4 eV and 2.3 at 5.3 eV.", "The mean index rises by 0.2250 from 656 to 486 nm, for an Abbe number of 5.0, which doesn't count, since the crystal absorbs at or near those wavelengths.", "Sunlight (AM1.5G) offers 32.5 mA/cm² above the band gap of 1.41 eV, of which a film 500 nm thick on a mirror, with no reflection at its front, absorbs 25.4. With only the radiative loss of a perfect absorber with that gap, a film's efficiency would be 25.9%.", "A weaker band lies below the main absorption, and the onset at 1 per μm may be either's.", "The remaining notes are on the crystal's structure and ground state.", "In our tests on crystals of molecules, so narrow a gap in r²SCAN+rVV10 was typically 25 to 40% narrower than HSE06's, which may itself be too narrow."]}, "run_times": {"this_property": ["HSE06 single point with band energies (24 atoms, 24 k-points, bands at 4 k-points): 16 s on 32 vCPUs (AMD EPYC).", "r²SCAN+rVV10 single point with independent-particle optics (24 atoms, 75 k-points, 165 bands, k·p interpolation between the k-points): 32 s on 16 vCPUs (AMD EPYC).", "r²SCAN+rVV10 single point with independent-particle optics (24 atoms, 75 k-points, 1 k-point for the optics, 35 empty bands): 27 s on 16 vCPUs (AMD EPYC).", "Together these used 24 vCPU-minutes."]}}